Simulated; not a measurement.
{"formula": "Mg4ZnO5", "space_group": "C2/m", "property": "quasiparticle band gap", "method": {"name": "G₀W₀ from r²SCAN with the DFT code's correction for the incomplete basis and the self-energy's off-diagonal terms, without phonons or spin–orbit coupling, but for the values that name the coupling", "program": "The DFT code, with the basis correction and the off-diagonal terms from", "known_error": "In our tests on 8 compounds of Zn, G₀W₀ from r²SCAN with the basis correction and the self-energy's diagonal alone missed 4 measured band gaps by 0.3 eV on average (by 11% in the median) and by 0.6 at worst, and was too wide in 3 and too narrow in 1. It lay from 0.13 eV below to 1.20 eV above the 4 measured optical gaps, which excitons can lower, and differed from them by 18% in the median. Spin–orbit coupling was included in those tests. This record also has the off-diagonal terms, which usually narrow the gaps of Zn's oxides. With them and with spin–orbit coupling, in 3 compounds of Zn, G₀W₀ from r²SCAN missed 3 measured band gaps by 0.2 eV on average (by 9% in the median) and by 0.3 at worst, and was too wide in 2 and too narrow in 1."}, "notes": ["For the gap with spin–orbit coupling, each band edge is moved as the coupling moves it in r²SCAN.", "Excitons absorb light below this gap: by some tens of meV in a covalent semiconductor, by up to several tenths of an eV in an oxide, and by 1 to 4 eV where molecular ions or separate groups, such as NO₂⁻ or VO₄³⁻, hold them.", "Coordinates of k are in the reciprocal axes of the conventional cell."], "values": {"band_gap_eV": 6.65, "gap_type": "indirect", "valence_top_at": "zone-boundary point k = (1, 0, −0.5)", "conduction_bottom_at": "Γ", "least_direct_gap_eV": 7.01, "least_direct_gap_at": "Γ", "numerical_error_eV": 0.25, "quasiparticle_weight_at_valence_top": 0.8, "quasiparticle_weight_at_conduction_bottom": 0.85, "gap_between_the_same_states_in_r²SCAN_eV": 4.35, "gap_between_the_same_states_with_bare_exchange_eV": null, "band_gap_with_spin_orbit_eV": 6.65, "least_direct_gap_with_spin_orbit_eV": 7.01}, "structure": {"cell": {"a": 9.89, "b": 2.984, "c": 7.304, "beta": 119.53}, "sites": [["Mg", "4i", 0.2017, 0, 0.7996], ["Mg", "4i", 0.4016, 0, 0.602], ["Zn", "2a", 0, 0, 0], ["O", "2c", 0, 0, 0.5], ["O", "4i", 0.2013, 0, 0.303], ["O", "4i", 0.3974, 0, 0.1022]], "relaxed_in": "r²SCAN", "starting_structure": "a calculated one from the Alexandria database"}, "ground_state": {"method": "r²SCAN", "program": "dft", "energy_above_hull_meV_per_atom": 18, "band_gap_eV": 4.35, "magnetic_order": "none"}, "notes_on_the_results": {"notes": ["On 81 k-points, with the screening and the empty bands cut off at 100 eV, G₀W₀'s gap is an unconverged 6.21 eV between the two states that form the edges with the basis correction, but before the bands mix. Extrapolating the mesh, from 48 and 81 points, changes that by −0.01 eV. The DFT code's own correction for the incomplete basis, taken from two further runs on that finer mesh, one without it and one with it and with the program's own choice of bands and screening cutoff, changes it by +0.54 eV. The self-energy's off-diagonal terms, which let the bands mix, are from one more run on that mesh, and change the gap by −0.08 eV. An edge lies between the mesh's points, where the correction is interpolated. The numerical error is about ±0.25 eV, mostly from the basis. The basis's share of that error isn't measured for this crystal, but is taken as 40% of the correction, and at least 0.25 eV. That of the mixing isn't estimated, and is left out.", "An edge lies at a k-point that only the coarser mesh has, so the gap with bare exchange isn't given.", "Where r²SCAN mixes Zn's filled 3d levels into the valence top, the off-diagonal terms can undo part of that and raise the top, though no second code has checked by how much.", "The weights Z, the gaps between the same states and any remark on the bands' order are for the states before they mix.", "The compact d levels of Zn converge very slowly with the basis in GW, so where they form a band edge, the gap rests on the DFT code's correction for that basis, and may be off by a few tenths of an eV. Its accuracy isn't established for Zn, where the error may be larger.", "Spin–orbit coupling changes r²SCAN's gap by under 0.02 eV.", "The quasiparticle equation is linearised, but for the off-diagonal terms' effect, which is the difference between its roots with and without them. The weights Z are from the runs without the basis correction.", "The DFT code gives the quasiparticle levels and their correction for the basis, and our own scripts extrapolate them in k-points and interpolate them onto a denser mesh of k-points."]}, "run_times": {"this_property": ["G₀W₀@r²SCAN quasiparticle energies with their ground state (10 atoms, 48 k-points, 254 bands, 100 eV screening cutoff): 14 s on 4 vCPUs (AMD EPYC).", "G₀W₀@r²SCAN quasiparticle energies with their ground state (10 atoms, 81 k-points, 254 bands, 100 eV screening cutoff): 15 s on 16 vCPUs (Intel Xeon).", "r²SCAN single point with band energies (10 atoms, 108 k-points, bands at 36 k-points): 7 s on 4 vCPUs (Intel Xeon 6975P-C).", "G₀W₀@r²SCAN quasiparticle energies without the basis correction, with their ground state (10 atoms, 81 k-points, 254 bands, 100 eV screening cutoff): 2.2 min on 4 vCPUs (Intel Xeon).", "G₀W₀@r²SCAN quasiparticle energies with the basis correction, with their ground state (10 atoms, 81 k-points, 187 bands, 100 eV screening cutoff): 2.8 min on 4 vCPUs (Intel Xeon).", "G₀W₀@r²SCAN quasiparticle energies with the basis correction and off-diagonal terms, with their ground state (10 atoms, 81 k-points, 187 bands, 100 eV screening cutoff): 62 s on 4 vCPUs (Intel Xeon).", "r²SCAN+SOC single point with band energies (10 atoms, 108 k-points, with a search for the band edges over many further k-points): 31 s on 4 vCPUs (Intel Xeon Platinum 8375C).", "Together these used 32 vCPU-minutes."]}}